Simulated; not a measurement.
{"formula": "RuP", "space_group": "Pnma", "property": "magnetic moments under pressure", "method": {"name": "r²SCAN, from cells of slightly less and more volume with the shape and atoms relaxed, at 0 K", "program": "dft", "known_error": "In our tests of r²SCAN on three strongly magnetic metals, the net moment's fall with pressure was within 12% of the measured one in two of them, but three times too small in YFe₂, and in 29 crystals whose d ln m/d ln V was 1 or more, another meta-GGA found no magnetic order in half, and typically differed by a factor of two in the rest."}, "caution": "The crystal's structure or ground state is in some doubt; see the notes after the results.", "values": {"log_moment_slope_with_log_volume": 1.53, "hydrostatic_bulk_modulus_GPa": 204}, "structure": {"cell": {"a": 5.527, "b": 3.187, "c": 6.121}, "sites": [["Ru", "4c", 0.0109, 0.25, 0.2068], ["P", "4c", 0.3101, 0.25, 0.9338]], "relaxed_in": "r²SCAN", "starting_structure": "a calculated one from the Materials Project"}, "ground_state": {"method": "r²SCAN", "program": "dft", "energy_above_hull_meV_per_atom": 0, "magnetic_order": "antiferromagnetic"}, "notes_on_the_results": {"notes": ["With 2% less and more volume (steps of 0.02 in ln V), and the shape and atoms relaxed, in the same magnetic order, the pressure changes by +4.33 and −3.83 GPa, which is a bulk modulus of 204 GPa. Each 1% of volume changes a by 0.32%, b by 0.42% and c by 0.26%.", "The integral of the spin density's size, which is 0.17 μB per atom, changes by −3.27% when squeezed and by +2.86% when stretched, so d ln m/d ln V is 1.53.", "The remaining notes are on the crystal's structure and ground state.", "DFT often gives a metal weak moments that the real one lacks, so this one's may not be real."]}, "run_times": {"this_property": ["r²SCAN relaxation in a fixed cell, 6 runs (8 atoms, 792 k-points, spin-polarised): from 28 s to 48 s (both of those: 5 steps) on 16 vCPUs, summing to 3.7 min."]}}